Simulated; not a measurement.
{"formula": "Nd4MgIr", "space_group": "F-43m", "property": "phonon-limited electrical resistivity", "method": {"name": "Harmonic phonons and their coupling to the electrons by linear response in r²SCAN, without spin–orbit coupling, and then the Boltzmann equation, whose result our own script scales to the converged plasma energy", "program": "our DFT code", "known_error": "In our tests it gave 0.35 to 1.6 times the measured resistivities of 37 compounds, and typically 0.85 times, but no crystal in those tests has 4f moments."}, "notes": ["The mesh of phonons stands for a supercell 14 Å wide. The electrons' smearing of 0.4 eV, with which the phonons were calculated, can hide a weak charge-density wave. For the sums over the Fermi surface, the phonons and their coupling were interpolated onto a much denser mesh.", "The 4f moments of Nd, which would scatter the carriers too, are left out. Spin–orbit coupling is left out, which may matter with Ir.", "In our tests on 20 superconductors, λ in r²SCAN was typically 1.5 times the value inferred from experiment.", "The remaining notes are on the crystal's structure and ground state.", "Nd is calculated as trivalent, with its 4f electrons held in the core, so their moment and levels are left out. Its PAW file is pslibrary's, regenerated with an added f projector that was set by agreement with VASP.", "The ground state's values with spin–orbit coupling are our DFT code's without it, plus the changes that VASP finds in r²SCAN, since our DFT code can't add it with our PAW files that hold 4f electrons in the core."], "caution": "Some of these results are doubtful; see the notes after them.", "structure": {"cell": {"a": 14.161}, "sites": [["Nd", "16e", 0.0958, 0.0958, 0.0958], ["Nd", "24f", 0.3113, 0, 0], ["Nd", "24g", 0.5615, 0.25, 0.25], ["Mg", "16e", 0.3284, 0.3284, 0.3284], ["Ir", "16e", 0.8913, 0.8913, 0.8913]], "relaxed_in": "r²SCAN", "starting_structure": "a calculated one from the Materials Project"}, "values": {"resistivity_300K_microohm_cm": 190, "resistivity_rise_300K_percent_per_K": 0.34, "resistivity_77K_microohm_cm": 42, "resistivity_of_8nm_wire_along_best_of_three_axes_300K_microohm_cm": 240, "current_weighted_mean_free_path_300K_nm": 2.3, "drude_lifetime_300K_fs": 8.2, "electronic_thermal_conductivity_by_wiedemann_franz_300K_W_per_m_K": 3.8, "plasma_energy_eV": 1.8, "root_mean_square_fermi_speed_1e6_m_per_s": 0.2, "states_of_both_spins_at_fermi_level_per_eV_per_atom": 0.86, "electron_phonon_coupling_lambda": 0.53, "transport_electron_phonon_coupling": 0.55, "phonon_energy_below_which_half_of_the_transport_coupling_lies_meV": 8.1, "phonon_energy_below_which_half_of_the_resistivity_at_77K_lies_meV": 7.4}, "ground_state": {"method": "r²SCAN", "program": "our DFT code", "energy_above_hull_meV_per_atom": 0, "magnetic_order_without_4f_moments": "none"}, "notes_on_the_results": {"notes": ["In μΩ cm, the resistivity is 1207 times the transport coupling, λ_tr, over the square of the plasma energy in eV, times 0.99 for how fully 300 K excites the phonons, and times 0.91 for the rest: the current favours the states that scatter least, and the bands change within kT of the Fermi level. The rise with temperature and the value at 77 K are by Ziman's formula, which at 77 K lay 10 to 80% above the full Boltzmann equation in our tests.", "The mean free path is so short that a real crystal's resistivity would begin to saturate, below the value given. The wire is a square one along an edge of the cubic cell, whose walls scatter every electron diffusely. Wires in other directions may differ: in our two tests on cubic metals, they gave up to 7% more in NiAl, and about twice as much in ReO₃.", "The mean free path isn't scaled to the converged plasma energy, and its convergence with the mesh for the Fermi surface wasn't checked. With an eighth of the points on the mesh for the Fermi surface, the resistivity comes out 14% higher, and the wire's differs by 8%. That is usually mostly the coarser mesh's own error, and no error bar. The full mesh's density of states is within 3% of the converged one. The phonons' own mesh wasn't refined. At q = (0.5, 0.5, 0.5) in the reciprocal axes of the cell that is given, where a distortion would double the primitive cell, the phonons are merely interpolated, so an instability there could be missed."]}, "run_times": {"this_property": ["Our DFT code, r²SCAN single point, 2 runs (24 atoms): 28 s (16 k-points) and 84 s (5×5×5 k-mesh) on 4 vCPUs (AMD EPYC).", "Our DFT code, r²SCAN relaxation (24 atoms, 4×4×4 k-mesh, 2 steps): 13 s on 16 vCPUs (Intel Xeon).", "Our DFT code, r²SCAN DFPT electron–phonon coupling with its ground state, Boltzmann resistivity and Eliashberg equations (24 atoms, 32 k-points, 4-point q-mesh, 864-point fine k- and q-mesh): 8.2 h on 60 vCPUs (Intel Xeon).", "Together these used 489 vCPU-hours."]}}